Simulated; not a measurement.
{"formula": "SrTiGe2O7", "space_group": "C2", "property": "infrared spectrum", "method": {"name": "r²SCAN, from the harmonic vibrations at Γ and the Born charges", "program": "dft", "known_error": "In our tests of r²SCAN on 200 measured infrared and Raman lines of 41 crystals, half of the frequencies were within 1.6% and nine in ten within 7%, soft ones worst, but no intensity was compared with a measurement."}, "notes": ["By symmetry, the optical modes are 14A + 16B, seen in both Raman and infrared spectra.", "Only a few kinds of bond are examined in naming a mode's motion, so it may also stretch others.", "The lines are at their harmonic, transverse frequencies. Stability away from Γ wasn't calculated. Intensities are areas, averaged over directions and for a mole of the formula as it's written. A relative one has the largest as 100. Brackets give the direction of the field that is absorbed. Only the main shares of the kinetic energy are given.", "The remaining notes are on the crystal's structure and ground state.", "In a wide-gap oxide of Ti, V, Nb, Ta, Mo or W, the gap in r²SCAN is typically 0 to 15% below the measured edge of absorption, by our tests."], "caution": "Some of these results are doubtful; see the notes after them.", "values": {"infrared_active_lines": 30, "strongest_line_cm-1": 698, "its_intensity_km_per_mol": 1958, "total_intensity_km_per_mol": 11690, "highest_polar_longitudinal_frequency_cm-1": 894, "lines": [{"frequency_cm-1": 76, "symmetry": "B (⊥ b)", "relative_intensity": 6, "raman_active": true, "kinetic_energy": "Sr 60%, O 27%"}, {"frequency_cm-1": 115, "symmetry": "B (⊥ b)", "relative_intensity": 2, "raman_active": true, "kinetic_energy": "O 53%, Ge 24%, Sr 23%"}, {"frequency_cm-1": 135, "symmetry": "A (∥ b)", "relative_intensity": 1, "raman_active": true, "kinetic_energy": "O 45%, Sr 30%, Ge 19%"}, {"frequency_cm-1": 159, "symmetry": "B (⊥ b)", "relative_intensity": 7, "raman_active": true, "kinetic_energy": "O 49%, Ge 40%"}, {"frequency_cm-1": 169, "symmetry": "A (∥ b)", "relative_intensity": 0, "raman_active": true, "kinetic_energy": "O 61%, Ge 31%"}, {"frequency_cm-1": 183, "symmetry": "B (⊥ b)", "relative_intensity": 3, "raman_active": true, "kinetic_energy": "Sr 46%, O 44%"}, {"frequency_cm-1": 211, "symmetry": "A (∥ b)", "relative_intensity": 6, "raman_active": true, "kinetic_energy": "O 62%, Ge 17%"}, {"frequency_cm-1": 217, "symmetry": "B (⊥ b)", "relative_intensity": 33, "raman_active": true, "kinetic_energy": "O 48%, Ti 33%"}, {"frequency_cm-1": 246, "symmetry": "A (∥ b)", "relative_intensity": 8, "raman_active": true, "kinetic_energy": "Ge 46%, O 30%, Sr 18%"}, {"frequency_cm-1": 262, "symmetry": "B (⊥ b)", "relative_intensity": 53, "raman_active": true, "kinetic_energy": "O 71%, Ge 24%"}, {"frequency_cm-1": 274, "symmetry": "B (⊥ b)", "relative_intensity": 30, "raman_active": true, "kinetic_energy": "O 60%, Ge 20%, Ti 17%"}, {"frequency_cm-1": 289, "symmetry": "A (∥ b)", "relative_intensity": 40, "raman_active": true, "kinetic_energy": "O 46%, Ti 42%"}, {"frequency_cm-1": 318, "symmetry": "A (∥ b)", "relative_intensity": 3, "raman_active": true, "kinetic_energy": "O 68%, Ge 31%"}, {"frequency_cm-1": 328, "symmetry": "B (⊥ b)", "relative_intensity": 20, "raman_active": true, "kinetic_energy": "O 78%"}, {"frequency_cm-1": 344, "symmetry": "B (⊥ b)", "relative_intensity": 0, "raman_active": true, "kinetic_energy": "O 80%"}, {"frequency_cm-1": 345, "symmetry": "A (∥ b)", "relative_intensity": 0, "raman_active": true, "kinetic_energy": "O 83%"}, {"frequency_cm-1": 389, "symmetry": "A (∥ b)", "relative_intensity": 16, "raman_active": true, "kinetic_energy": "O 93%"}, {"frequency_cm-1": 394, "symmetry": "A (∥ b)", "relative_intensity": 0, "raman_active": true, "kinetic_energy": "O 45%, Ge 35%, Ti 17%"}, {"frequency_cm-1": 396, "symmetry": "B (⊥ b)", "relative_intensity": 5, "raman_active": true, "kinetic_energy": "O 41%, Ti 40%"}, {"frequency_cm-1": 420, "symmetry": "B (⊥ b)", "relative_intensity": 2, "raman_active": true, "kinetic_energy": "O 67%, Ti 19%"}, {"frequency_cm-1": 468, "symmetry": "A (∥ b)", "relative_intensity": 27, "raman_active": true, "kinetic_energy": "O 73%, Ge 27%"}, {"frequency_cm-1": 515, "symmetry": "B (⊥ b)", "relative_intensity": 56, "raman_active": true, "kinetic_energy": "O 67%, Ti 23%"}, {"frequency_cm-1": 535, "symmetry": "A (∥ b)", "relative_intensity": 0, "raman_active": true, "kinetic_energy": "O 95%"}, {"frequency_cm-1": 696, "symmetry": "A (∥ b)", "relative_intensity": 81, "raman_active": true, "kinetic_energy": "O 90%", "motion": "stretches Ge–O"}, {"frequency_cm-1": 698, "symmetry": "B (⊥ b)", "relative_intensity": 100, "raman_active": true, "kinetic_energy": "O 89%", "motion": "stretches Ge–O"}, {"frequency_cm-1": 712, "symmetry": "B (⊥ b)", "relative_intensity": 35, "raman_active": true, "kinetic_energy": "O 88%", "motion": "stretches Ge–O"}, {"frequency_cm-1": 765, "symmetry": "B (⊥ b)", "relative_intensity": 60, "raman_active": true, "kinetic_energy": "O 85%, Ge 15%", "motion": "stretches Ge–O"}, {"frequency_cm-1": 796, "symmetry": "A (∥ b)", "relative_intensity": 0, "raman_active": true, "kinetic_energy": "O 85%", "motion": "stretches Ge–O"}, {"frequency_cm-1": 848, "symmetry": "B (⊥ b)", "relative_intensity": 0, "raman_active": true, "kinetic_energy": "O 97%", "motion": "stretches Ge–O"}, {"frequency_cm-1": 873, "symmetry": "A (∥ b)", "relative_intensity": 0, "raman_active": true, "kinetic_energy": "O 97%", "motion": "stretches Ge–O"}]}, "structure": {"cell": {"a": 7.033, "b": 8.495, "c": 4.776, "beta": 98.83}, "sites": [["Sr", "2a", 0, 0, 0], ["Ti", "2a", 0, 0.5842, 0], ["Ge", "4c", 0.2214, 0.2637, 0.4328], ["O", "2b", 0, 0.1758, 0.5], ["O", "4c", 0.1222, 0.7705, 0.2539], ["O", "4c", 0.166, 0.4348, 0.2293], ["O", "4c", 0.2027, 0.6168, 0.7837]], "relaxed_in": "r²SCAN", "starting_structure": "a calculated one from the Alexandria database"}, "ground_state": {"method": "r²SCAN", "program": "dft", "energy_above_hull_meV_per_atom": 56, "magnetic_order": "none"}, "notes_on_the_results": {"notes": ["The second strongest line, at 696 cm⁻¹, is 81% as strong as the strongest, so a small error could make them change places.", "The Born charges, as means over directions and each element's atoms, are 2.53 for Sr, 5.57 for Ti, 3.88 for Ge and −2.27 for O. A line's dipole needn't follow from the mean Born charges, since their principal values run from 3.05 to 4.55 for Ge and from −4.45 to −1.22 for O."]}, "run_times": {"this_property": ["r²SCAN DFPT Γ-point phonons, permittivity and Born charges with their ground state (11 atoms, 75 k-points, further k-points of its own for the field's response): 17 s on 16 vCPUs (AMD EPYC)."]}}